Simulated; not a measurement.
{"formula": "Ag2O3", "space_group": "Fdd2", "property": "point defect", "of": {"defect": "interstitial Ag"}, "method": {"name": "HSE06 supercell at one k-point, with the atoms held where r²SCAN left them after a search in PBEsol, and corrected for its size", "program": "VASP 6.6.1, with our DFT code for the band gap and the permittivities, and pydefect 0.10.1 for the correction"}, "notes": ["Charges from +4 to +1 were calculated, in a supercell of 80 atoms whose images lie 10.5 Å apart. There, at one mean-value k-point, away from Γ, VASP relaxed 17 defect structures with PBEsol, and then, with r²SCAN, the best at each charge that the defect held. A relaxation stops, often at its first step in the second functional, once it is predicted to gain under 4 meV more in the first or 8 meV in the second, and that gain is counted. One that runs out of steps may have up to 50 meV left. The size correction (after Kumagai and Oba) uses a static permittivity of 9.2 to 15.6 by axis.", "VASP then ran HSE06 on four of the defect's structures and on the perfect cell, with the atoms held. Those are the states that were stable in r²SCAN or might become so, with any other spin that lay lowest in PBEsol but that neither of the two could hold, and the hybrid hasn't tested any other charge. The valence-band top is the perfect cell's highest level, moved by r²SCAN's step from its k-point to the true top, and the gap of 1.8 eV is HSE06's by our DFT code.", "Each charge's spin was chosen at a k-point that splits degenerate levels, and in PBEsol unless another came close there, so a higher one may be the true one. Only its likeliest places were calculated, so a lower one may have been missed. Only the nearest neighbours are listed, so longer bonds may be left out.", "The remaining notes are on the crystal's structure and ground state.", "In our tests on oxides and fluorides of Cu or Ag that is beyond divalent, the gap in r²SCAN was typically 45 to 65% narrower than HSE06's, which may itself be too wide."], "caution": "Some of these results are doubtful; see the notes after them.", "structure": {"cell": {"a": 10.495, "b": 12.902, "c": 3.695}, "sites": [["Ag", "16b", 0.1175, 0.2035, 0], ["O", "8a", 0, 0, 0.0864], ["O", "16b", 0.0173, 0.3323, 0.1199]], "relaxed_in": "r²SCAN", "starting_structure": "a measured one from the Crystallography Open Database"}, "values": {"host_band_gap_eV": 1.75, "stable_charges": null, "transition_levels": [{"charges": "+4/+2", "above_valence_band_eV": null, "below_conduction_band_eV": null}, {"charges": "+2/+1", "above_valence_band_eV": 1.06, "below_conduction_band_eV": 0.69}, {"charges": "+1/0", "above_valence_band_eV": null, "below_conduction_band_eV": null}]}, "ground_state": {"method": "r²SCAN", "program": "our DFT code", "energy_above_hull_meV_per_atom": 86, "magnetic_order": "none"}, "notes_on_the_results": {"notes": ["The study in r²SCAN has these doubts. A separate search, for the crystal's doping limits, found this defect lower, with a formation energy at the valence-band top of −1.87 eV at a charge of +3. So which charges are stable isn't settled, nor is any level or energy that this undercuts. The hybrid ran only on its structures, so a level beside a charge of +3 isn't settled here either.", "As the Fermi level rises through the gap, the defect's charge seems to go from +4 to +2, then +1, then 0. (+4/+2) isn't settled, and came out 0.04 eV above the valence-band top and 1.71 eV below the conduction-band bottom. It takes more than one electron at once (negative U), and there the charge +3 lies 0.19 eV higher. (+2/+1) lies 1.06 eV above the valence-band top and 0.69 eV below the conduction-band bottom. (+1/0) isn't settled: at a charge of 0, not every starting structure settled in the search for a distortion that traps its electron. It isn't known whether the defect can turn negative.", "Counting from the valence-band top, the study from r²SCAN's energies, in the same gap, has (+2/+1) at 1.47 eV; (+1/0) not settled. Not all of that study's levels are settled.", "At a charge of +2, with one unpaired electron and 39% of the atoms' spin on one Ag, it has 4 O at 2.07 to 2.24 Å, and one Ag atom has moved 1.2 Å away from it. At a charge of +4, with one unpaired electron and 61% of the atoms' spin on one O, it has 4 O at 1.96 to 2.17 Å, and 2 Ag atoms have moved 1.2 to 1.3 Å away from it. At a charge of +1, it has 4 O at 2.01 to 2.05 Å, and one Ag atom has moved 1.5 Å away from it.", "At a charge of +3, HSE06 leaves a force of 0.7 eV/Å, net of any in the perfect cell, on an atom of a localised state that misses being stable by 0.19 eV, so that state might gain up to some tenths of an eV by relaxing.", "Where Ag has a partly filled d or f shell, its levels are less sure, since its structures and spins come from semilocal functionals, and a hybrid too can misplace such a shell. That near the valence-band top, and at so high a charge, (+4/+2) may not lie in the gap at all, given the error of the correction for the cell's size."], "on_the_method": {"known_error": "This sort of defect wasn't checked systematically, but donors' levels deeper than 0.1 eV were 0.3 eV from measured ones on average, and anion vacancies' 0.5 eV."}}, "run_times": {"this_property": ["Our DFT code, r²SCAN single point (10 atoms, 81 k-points): 11 s on 4 vCPUs (AMD EPYC).", "Our DFT code, HSE06 single point with band energies (10 atoms, 192 k-points, bands at 5 k-points): 1.9 min on 16 vCPUs (AMD EPYC).", "Our DFT code, r²SCAN single point with band energies (10 atoms, 192 k-points, bands at 4 k-points): 13 s on 4 vCPUs (AMD EPYC).", "Our DFT code, r²SCAN DFPT Γ-point phonons, permittivity and Born charges with their ground state (10 atoms, 192 k-points, further k-points of its own for the field's response): 2.8 min on 4 vCPUs (Intel Xeon Platinum 8488C).", "pydefect, finite-size charge corrections, 26 runs: 2 to 3 s each on 4 vCPUs, summing to 54 s.", "Its runs, timed or not, include those on the perfect crystal, and the semilocal search for the defect's structures."]}}